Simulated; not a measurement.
{"formula": "CsCF5", "space_group": "Amm2", "property": "refractive index and optical absorption", "method": {"name": "r²SCAN by independent particles, moved to HSE06's gap, without excitons, local fields, phonons or spin–orbit coupling", "program": "dft", "known_error": "In our tests on 54 crystals with direct gaps over 1.2 eV, it missed the refractive index measured below the gap by 3% on average, while Abbe numbers were about a quarter too high, and absorption near the edge was often only half the measured."}, "notes": ["The onsets rest on HSE06's gap, which is too narrow in such halides, and leave out excitons, which lower a real edge and so take back part of that error. In our tests on five, that gap lay from 1.5 eV under the measured edge of absorption to 0.3 above it.", "The remaining notes are on the crystal's structure and ground state.", "The gap of a halide in r²SCAN is typically 25 to 35% too narrow, by our tests."], "values": {"refractive_index_at_long_wavelengths": 1.39, "electronic_permittivity": 1.93, "refractive_index_at_589_nm": 1.39, "refractive_index_at_589_nm_by_polarisation": {"along a": 1.39, "along b": 1.4, "along c": 1.4}, "birefringence_at_long_wavelengths": 0.012, "birefringence_at_589_nm": 0.013, "abbe_number": 92, "onset_of_direct_absorption_at_1_per_μm_eV": 6.87, "onset_above_band_gap_eV": 0.59, "onset_of_direct_absorption_at_10_per_μm_eV": 8.99, "direct_absorption_at_589_nm_per_μm": 0, "efficiency_of_an_ideal_solar_cell_0.5_μm_thick_by_direct_absorption_percent": 0.0}, "structure": {"cell": {"a": 6.349, "b": 5.12, "c": 7.878}, "sites": [["Cs", "2a", 0, 0, 0], ["C", "2b", 0.5, 0, 0.4472], ["F", "2a", 0, 0, 0.6481], ["F", "4c", 0.3301, 0, 0.3497], ["F", "4e", 0.5, 0.2115, 0.5438]], "relaxed_in": "r²SCAN", "starting_structure": "a calculated one from the Alexandria database"}, "ground_state": {"method": "r²SCAN", "program": "dft", "energy_above_hull_meV_per_atom": 51, "magnetic_order": "none"}, "notes_on_the_results": {"notes": ["Every transition is moved up by 1.18 eV, which makes the least direct gap 6.72 eV, as in HSE06. The band gap in HSE06 is 6.28 eV, and without phonons nothing is absorbed between the two.", "The transition across r²SCAN's least direct gap, at Γ, is weak: its Kane energy 2|p|²/m is 0.23 eV, as a mean over polarisations (0.70 along a, 0.00 along b and 0.00 along c). The first transition at that point whose mean Kane energy is 1 eV or more lies 2.27 eV higher.", "Some polarisation reaches 1 per μm at 6.82 eV, and at 6.90 eV all of them do, a spread of 0.09 eV. By axis, it is first reached at 6.82 eV along a, 6.84 eV along b and 6.90 eV along c.", "Up to 14 eV, the mean ε₂, smoothed by 0.1 eV, has peaks of 0.81 at 9.3 eV, 0.81 at 10.8 eV, 0.59 at 11.7 eV and 0.70 at 12.3 eV."]}, "run_times": {"this_property": ["HSE06 single point with band energies (7 atoms, 48 k-points, bands at 4 k-points): 8 s on 16 vCPUs (Intel Xeon).", "r²SCAN single point with independent-particle optics (7 atoms, 144 k-points, 72-point k-mesh for the optics, 52 bands, k·p interpolation between the k-points): 29 s on 4 vCPUs (Intel Xeon).", "r²SCAN single point with independent-particle optics (7 atoms, 144 k-points, 1 k-point for the optics, 18 empty bands): 13 s on 4 vCPUs (Intel Xeon).", "Together these used 4.9 vCPU-minutes."]}}